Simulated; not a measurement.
{"formula": "CsYMo2O8", "space_group": "P2/c", "property": "spin–orbit splittings at the band edges", "method": {"name": "r²SCAN with spin–orbit coupling", "program": "dft", "known_error": "In our tests on 11 semiconductors with no atom heavier than tellurium, r²SCAN's split-off energies were typically 5% under the measured ones (in Carrier and Wei, arXiv:cond-mat/0403409), while its gaps are usually too narrow, and its spin splittings have had only one test against measurement (Sakano et al., arXiv:1205.3005)."}, "notes": ["The bands, and so the gap, were made self-consistent with spin–orbit coupling, with no atom moved.", "The crystal has an inversion, which with time reversal keeps every level twofold, so no band's spins are split.", "Coordinates of k are in the reciprocal axes of the conventional cell.", "The remaining notes are on the crystal's structure and ground state.", "In a wide-gap oxide of Ti, V, Nb, Ta, Mo or W, the gap in r²SCAN is typically 0 to 15% below the measured edge of absorption, by our tests."], "values": {"r²SCAN_gap_without_the_coupling_eV": 3.94, "r²SCAN_gap_with_the_coupling_eV": 3.94, "valence_top_at": "Γ", "conduction_bottom_at": "zone-boundary point k = (0.5, 0, 0)", "valence_spin_splitting_meV": 0, "valence_spin_splitting_coefficient_α_eV_Å": 0, "conduction_spin_splitting_meV": 0, "conduction_spin_splitting_coefficient_α_eV_Å": 0}, "structure": {"cell": {"a": 9.654, "b": 5.036, "c": 8.002, "beta": 93.01}, "sites": [["Cs", "2e", 0, 0.0602, 0.25], ["Y", "2f", 0.5, -0.0013, 0.25], ["Mo", "4g", 0.3064, 0.4783, 0.4874], ["O", "4g", 0.1421, 0.3883, 0.9746], ["O", "4g", 0.3161, 0.26, 0.3137], ["O", "4g", 0.3157, 0.2632, 0.6637], ["O", "4g", 0.434, 0.2503, 0.9959]], "relaxed_in": "r²SCAN", "starting_structure": "a calculated one from the Materials Project"}, "ground_state": {"method": "r²SCAN", "program": "dft", "energy_above_hull_meV_per_atom": 0, "magnetic_order": "none"}, "notes_on_the_results": {"notes": ["Without the coupling, the valence edge at Γ has three levels within 48 meV. With it, the second pair of levels there lies 47 meV lower than the first, and the third 48 meV lower. The closest fit to one threefold level has a split-off energy of under 1 meV. That doesn't count as a value, since unrelated levels can fit so small an energy by chance.", "Without the coupling, the conduction edge isn't a threefold level that lies clear of the other bands, so it gets no split-off energy."]}, "run_times": {"this_property": ["r²SCAN+SOC single point with band energies (24 atoms, 24 k-points, with a search for the band edges over many further k-points): 30 s on 16 vCPUs (AMD EPYC)."]}}